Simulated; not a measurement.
{"formula": "AuGaSe2", "space_group": "Cc", "property": "phonon spectrum", "method": {"name": "harmonic phonons by finite displacements in r²SCAN+rVV10", "program": "The DFT code for the forces and phonopy 4.13 for the interpolation, with our own scripts for the force constants and sums", "known_error": "In our tests of r²SCAN on insulators without moments, the highest optical frequency at Γ, without any longitudinal shift, was typically 1.3% from the measured one (91 crystals) and the entropy at 298 K 1.2% (62), with nine in ten within about 6 and 4%, but one soft polar mode was 30% too low."}, "notes": ["The force constants are from frozen waves at 6 distinct wavevectors, on a superlattice that is at least 12 Å across.", "The LO–TO splitting is from Born charges and ε∞ found by perturbation theory with r²SCAN.", "The optical frequencies at Γ are without the shift of the longitudinal modes.", "The sums over the modes are given whether or not the crystal survives to each temperature, and leave out anharmonicity and thermal expansion.", "An instability between the calculated wavevectors could be missed, as could a weak one to a uniform strain.", "The Debye temperature is that of a Debye spectrum with the same mean frequency, and can lie far from the usual one, which rests on the sound waves.", "The dispersion's lines are in the reciprocal axes of the conventional cell, and run from Γ up to the wave that doubles the primitive cell. A point with * is interpolated, which is least sure for the lowest branches, and can make a real mode imaginary. At ζ = 0 the longitudinal modes have their shift for that direction.", "Wavevectors q are in the reciprocal axes of the conventional cell. After ≡ comes the shortest equivalent one.", "The values leave out spin–orbit coupling.", "The remaining notes are on the crystal's structure and ground state.", "The gap in r²SCAN+rVV10 is typically 20 to 30% too narrow, by our tests."], "values": {"has_imaginary_modes": false, "highest_frequency_cm-1": 281, "optical_frequencies_at_gamma_cm-1": [40, 53, 60, 60, 73, 88, 99, 102, 110, 144, 174, 176, 191, 209, 223, 225, 232, 236, 238, 260, 271], "highest_longitudinal_frequency_at_gamma_cm-1": 281, "frequencies_at_zone_boundary_cm-1": {"q = (1/2, 1/2, 1/2)": [29, 34, 35, 41, 55, 58, 68, 74, 89, 91, 95, 106, 152, 175, 182, 186, 206, 221, 228, 235, 238, 246, 270, 273], "q = (1/2, 1/2, 0)": [30, 36, 40, 45, 50, 54, 58, 69, 85, 89, 106, 110, 154, 165, 191, 197, 207, 212, 230, 234, 240, 242, 267, 272], "q = (1, 0, 1/2)": [31, 31, 42, 42, 54, 54, 57, 57, 92, 92, 108, 108, 157, 157, 199, 199, 209, 209, 230, 230, 242, 242, 267, 267], "q = (1, 0, 0) ≡ (0, 1, 0)": [33, 35, 40, 48, 53, 57, 58, 75, 81, 90, 96, 106, 165, 173, 179, 185, 208, 219, 228, 238, 242, 242, 270, 271], "q = (0, 0, 1/2)": [33, 33, 45, 45, 54, 54, 76, 76, 82, 82, 98, 98, 156, 156, 200, 200, 213, 213, 232, 232, 243, 243, 270, 270]}, "dispersion_cm-1": {"(ζ, 0, 0)": {"ζ = 0": [0, 0, 0, 40, 54, 60, 61, 73, 91, 99, 102, 110, 144, 174, 182, 191, 209, 223, 231, 232, 237, 238, 271, 275], "ζ = 1/4*": [14, 24, 40, 40, 51, 58, 60, 68, 80, 98, 105, 110, 146, 169, 186, 197, 209, 220, 230, 232, 238, 240, 270, 274], "ζ = 1/2*": [26, 37, 43, 45, 50, 52, 57, 65, 79, 93, 106, 110, 152, 165, 195, 200, 209, 211, 230, 234, 239, 241, 268, 272], "ζ = 3/4*": [33, 39, 40, 45, 52, 53, 55, 70, 84, 88, 104, 106, 162, 168, 188, 189, 210, 216, 229, 236, 240, 241, 270, 271], "ζ = 1": [33, 35, 40, 48, 53, 57, 58, 75, 81, 90, 96, 106, 165, 173, 179, 185, 208, 219, 228, 238, 242, 242, 270, 271]}, "(0, ζ, 0)": {"ζ = 0": [0, 0, 0, 40, 53, 60, 60, 73, 88, 99, 102, 110, 144, 174, 176, 191, 210, 223, 225, 236, 238, 253, 260, 273], "ζ = 1/4*": [14, 18, 20, 40, 52, 59, 61, 73, 87, 98, 101, 108, 147, 173, 179, 190, 207, 223, 226, 236, 238, 252, 262, 272], "ζ = 1/2*": [27, 32, 33, 41, 51, 57, 60, 75, 83, 94, 100, 105, 154, 172, 183, 186, 205, 223, 226, 237, 239, 249, 265, 272], "ζ = 3/4*": [33, 35, 39, 47, 52, 55, 59, 78, 80, 90, 97, 105, 162, 172, 180, 186, 206, 220, 227, 237, 240, 246, 269, 271], "ζ = 1": [33, 35, 40, 48, 53, 57, 58, 75, 81, 90, 96, 106, 165, 173, 179, 185, 208, 219, 228, 238, 242, 242, 270, 271]}, "(0, 0, ζ)": {"ζ = 0": [0, 0, 0, 40, 54, 60, 61, 73, 91, 99, 102, 110, 145, 174, 180, 191, 209, 223, 232, 232, 238, 248, 260, 271], "ζ = 1/8*": [15, 15, 21, 39, 53, 60, 62, 72, 89, 98, 102, 108, 146, 171, 182, 193, 210, 222, 232, 232, 239, 247, 262, 271], "ζ = 1/4*": [27, 28, 35, 37, 53, 59, 67, 72, 85, 94, 99, 104, 148, 167, 187, 199, 210, 221, 231, 232, 241, 245, 265, 271], "ζ = 3/8*": [33, 33, 40, 45, 52, 57, 74, 74, 81, 88, 97, 101, 152, 162, 193, 204, 209, 217, 231, 232, 242, 244, 268, 271], "ζ = 1/2": [33, 33, 45, 45, 54, 54, 76, 76, 82, 82, 98, 98, 156, 156, 200, 200, 213, 213, 232, 232, 243, 243, 270, 270]}}, "density_of_states": {"bin_width_cm-1": 20, "percent_of_modes": [0, 11, 15, 7, 10, 6, 0, 4, 5, 7, 7, 13, 5, 8, 0]}, "mean_frequency_cm-1": 141, "mean_frequency_by_element_cm-1": {"Au": 70, "Ga": 170, "Se": 162}, "debye_temperature_of_the_mean_frequency_K": 270, "widest_gap_cm-1": 33, "branch_groups": [{"branches": 12, "range_cm-1": [0, 111], "kinetic_energy_percent": {"Au": 43, "Se": 36, "Ga": 21}}, {"branches": 10, "range_cm-1": [144, 253], "kinetic_energy_percent": {"Se": 68, "Ga": 25}}, {"branches": 2, "range_cm-1": [260, 281], "kinetic_energy_percent": {"Ga": 52, "Se": 46}}], "zero_point_energy_meV_per_atom": 26.2, "vibrational_free_energy_meV_per_atom": {"50 K": 25, "100 K": 18, "200 K": -8, "298 K": -45, "600 K": -203, "1000 K": -471}, "vibrational_entropy_J_per_K_mol_atoms": {"50 K": 8.0, "100 K": 17.7, "200 K": 31.7, "298 K": 40.9, "600 K": 57.9, "1000 K": 70.5}, "isochoric_heat_capacity_J_per_K_mol_atoms": {"50 K": 10.5, "100 K": 17.4, "200 K": 22.4, "298 K": 23.7, "600 K": 24.6, "1000 K": 24.8}, "isochoric_specific_heat_at_298_K_J_per_g_K": 0.223, "mean_on_site_force_constant_N_per_m": {"Au": 99, "Ga": 146, "Se": 147}, "rms_displacement_along_one_axis_at_298_K_Å": {"Au": 0.142, "Ga": 0.115, "Se": 0.113}, "rms_displacement_along_one_axis_at_0_K_Å": {"Au": 0.042, "Ga": 0.046, "Se": 0.044}, "rms_displacement_by_axis_at_298_K_Å": {"Au": {"a": 0.133, "b": 0.129, "c": 0.172}, "Ga": {"a": 0.106, "b": 0.115, "c": 0.116}, "Se": {"a": 0.106, "b": 0.113, "c": 0.116}}}, "structure": {"cell": {"a": 9.032, "b": 8.814, "c": 6.415, "beta": 131.82}, "sites": [["Au", "4a", 0, 0.0166, 0], ["Ga", "4a", 0.0891, 0.3811, 0.4598], ["Se", "4a", 0.1682, 0.3662, 0.1684], ["Se", "4a", 0.2617, 0.1699, 0.794]], "relaxed_in": "r²SCAN+rVV10", "starting_structure": "a calculated one, made by putting other elements into a structure from the Materials Project or the Crystallography Open Database and relaxing it with the learned potential PET-OMat"}, "ground_state": {"method": "r²SCAN+rVV10", "program": "dft", "energy_above_hull_meV_per_atom": 43, "magnetic_order": "none"}, "notes_on_the_results": {"notes": ["The zone's boundary is listed only where a wave doubles the cell. The softest mode there has 68% of its kinetic energy on Au and 24% on Se. Au moves furthest."]}, "run_times": {"this_property": ["r²SCAN+rVV10 single point, 25 runs (8 atoms, 128 k-points): 33 to 55 s each on 4 vCPUs (Intel Xeon), summing to 18 min.", "r²SCAN+rVV10 single point, 86 runs (16 atoms, 64 k-points): 17 to 43 s each on 16 vCPUs, summing to 41 min.", "r²SCAN DFPT permittivity and Born charges with their ground state (8 atoms, 75 k-points, further k-points of its own for the field's response): 59 s on 16 vCPUs (Intel Xeon).", "phonopy, phonon spectrum and thermal properties from given force constants (8 atoms): 2 s on 4 vCPUs (AMD EPYC).", "phonopy, phonon density of states from given force constants (8 atoms): 2 s on 4 vCPUs (AMD EPYC).", "phonopy, phonon dispersion from given force constants (8 atoms): 1 s on 4 vCPUs (AMD EPYC).", "Together these used 12 vCPU-hours."]}}